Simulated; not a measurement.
{"formula": "Ta3Fe8Pt", "space_group": "R3m", "property": "relaxed structure and formation energy", "method": {"name": "r²SCAN", "program": "dft", "known_error": "On magnetic metals in our tests, it missed measured formation enthalpies by 0.08 eV per atom and volumes by 2% on average. Its competing phases and elements may have used any of our builds. Put on one zero, their energies agreed within 0.13 meV per atom in nine of ten, but about one magnetic run in fifty ended in another state."}, "notes": ["A learned potential took the relaxation's first steps, and DFT finished it. No distortion of lower symmetry was looked for, except any that an order of spins or orbitals brings, so the crystal may be unstable against one.", "The values with spin–orbit coupling rest on a further run, with no atom moved and the spins started along c. All the others leave it out.", "The hull is built from a list of measured and predicted phases of these elements, in the same method. Most of those were relaxed by a learned potential and then loosely by DFT, which in a few left the potential's cell as it was.", "In our tests the cohesive energies of 22 transition metals missed by 0.4 eV per atom on average, and a compound carries its elements' errors in proportion.", "The states at the Fermi level are averaged over about 0.1 eV.", "A label such as Ta1 counts that element's sites, in the structure's order.", "The formation energy is relative to bcc Ta, ferromagnetic bcc Fe and fcc Pt.", "Our list of phases has no other structure of this formula, so none was compared.", "r²SCAN puts the magnetic metals Cr, Fe and Co too low in energy beside many of their compounds, so one that has been made can seem unstable, most of all where that element is among its competing phases. In our tests, the formation energies of CoSb, Co₂P, Zr₂Co, HfCo₂, FeGe, FeSi and Cr₃Si lay about 0.1 to 0.2 eV per atom above measured ones, but those of Pt's alloys with Cr or Fe (CrPt₃, FePt, FePt₃ and Fe₃Pt) lay about as far below.", "r²SCAN can give a metal moments that are too large, or that the real one lacks, and can choose the wrong order."], "values": {"formation_energy_eV_per_atom": -0.146, "energy_above_hull_meV_per_atom": 12, "cohesive_energy_eV_per_atom": 5.72, "band_gap_eV": 0.0, "states_at_fermi_level_per_eV_per_atom": 0.75, "unenhanced_sommerfeld_coefficient_mJ_per_K2_per_mol_of_atoms": 1.76, "density_g_per_cm3": 12.44, "volume_Å3_per_atom": 13.17, "magnetic_order": "ferrimagnetic", "kind_of_order_is_decided_in_this_method": true, "net_moment_μB_per_formula_unit": 16.53, "formation_energy_with_spin_orbit_eV_per_atom": -0.149, "band_gap_with_spin_orbit_eV": 0.0, "states_at_fermi_level_with_spin_orbit_per_eV_per_atom": 0.72, "dimensions_of_bonding": 3, "is_polar": true, "nearest_neighbours_Å": {"Fe–Fe": 2.38, "Ta–Fe": 2.76, "Fe–Pt": 2.81}, "neighbours": {"Ta1": "12 Fe (3 at 2.78, 3 at 2.81 and 6 at 2.86 Å), 3 Pt at 2.92 Å and 1 Ta at 2.99 Å", "Ta2": "12 Fe (6 at 2.81, 3 at 2.82 and 3 at 2.84 Å) and 4 Ta (1 at 2.99 and 3 at 3.00 Å)", "Ta3": "12 Fe (6 at 2.76, 3 at 2.85 and 3 at 2.91 Å), 1 Pt at 2.87 Å and 3 Ta at 3.00 Å", "Fe1": "6 Fe (3 at 2.40 and 3 at 2.42 Å), 3 Ta at 2.81 Å and 3 Pt at 2.82 Å [icosahedron]", "Fe2": "6 Fe (3 at 2.40 and 3 at 2.42 Å) and 6 Ta (3 at 2.82 and 3 at 2.85 Å) [icosahedron]", "Fe3": "6 Fe (2 at 2.38, 2 at 2.40 and 2 at 2.43 Å), 5 Ta (2 at 2.81, 2 at 2.86 and 1 at 2.91 Å) and 1 Pt at 2.81 Å [icosahedron]", "Fe4": "6 Fe (2 at 2.40 and 4 at 2.42 Å), 4 Ta (2 at 2.76, 1 at 2.78 and 1 at 2.84 Å) and 2 Pt at 2.84 Å [icosahedron]", "Pt": "12 Fe (3 at 2.81, 3 at 2.82 and 6 at 2.84 Å) and 4 Ta (1 at 2.87 and 3 at 2.92 Å)"}, "lowest_mixture_of_other_formulas": [{"formula": "TaFe5", "space_group": "F-43m", "share_of_atoms": 0.667, "formation_energy_eV_per_atom": -0.043, "structure_is_from": "Alexandria"}, {"formula": "TaFe2", "space_group": "P6_3/mmc", "share_of_atoms": 0.167, "formation_energy_eV_per_atom": -0.083, "structure_is_from": "the Materials Project"}, {"formula": "TaPt", "space_group": "P4/mmm", "share_of_atoms": 0.167, "formation_energy_eV_per_atom": -0.69, "structure_is_by_analogy": true}], "energy_above_that_mixture_meV_per_atom": 12}, "structure": {"cell": {"a": 4.814, "c": 23.626}, "sites": [["Ta", "3a", 0, 0, 0], ["Ta", "3a", 0, 0, 0.1268], ["Ta", "3a", 0, 0, 0.5074], ["Fe", "3a", 0, 0, 0.3157], ["Fe", "3a", 0, 0, 0.8146], ["Fe", "9b", 0.1651, 0.8349, 0.3988], ["Fe", "9b", 0.1673, 0.8327, 0.8982], ["Pt", "3a", 0, 0, 0.629]], "relaxed_in": "r²SCAN", "before_relaxation": {"source": "a guess, made by putting other elements into another crystal's structure, and relaxing or resizing it with learned potentials", "space_group": "R3m", "cell": {"a": 4.829, "c": 23.609}, "sites": [["Ta", "3a", 0, 0, 0], ["Ta", "3a", 0, 0, 0.1276], ["Ta", "3a", 0, 0, 0.5073], ["Fe", "3a", 0, 0, 0.3159], ["Fe", "3a", 0, 0, 0.8158], ["Fe", "9b", 0.1659, 0.8341, 0.3994], ["Fe", "9b", 0.1669, 0.8331, 0.8987], ["Pt", "3a", 0, 0, 0.629]]}}, "notes_on_the_results": {"notes": ["The relaxed crystal is itself among the listed phases, one built by analogy with a form of Nb₃Fe₈Pt."]}, "run_times": {"relaxation_and_ground_state": ["The learned potential PET-OMat, first guess at the structure, which DFT may not use (12 atoms): 10 s on 4 vCPUs (AMD EPYC).", "r²SCAN single point, 3 runs (12 atoms, spin-polarised): from 43 s (64 k-points) to 87 s (256 k-points, light settings) on 4 vCPUs (AMD EPYC), summing to 3.5 min.", "r²SCAN relaxation, 4 runs (spin-polarised): from 20 s (12 atoms, 256 k-points, 6 steps) to 2.5 min (24 atoms, 120 k-points, 8 steps) on 16 vCPUs (AMD EPYC), summing to 3.8 min.", "r²SCAN single point, 13 runs (12 atoms, 256 k-points, light settings): from 16 s to 44 s (spin-polarised) on 4 vCPUs (AMD EPYC), summing to 6.8 min.", "r²SCAN single point, 14 runs (spin-polarised): from 16 s (12 atoms, 500 k-points) to 96 s (24 atoms, 294 k-points) on 16 vCPUs (AMD EPYC), summing to 7.6 min.", "r²SCAN single point with band energies (12 atoms, 500 k-points, bands at 154 k-points, spin-polarised): 33 s on 16 vCPUs (AMD EPYC).", "r²SCAN single point with density of states (12 atoms, 108 k-points, 864-point k-mesh for the density of states, spin-polarised): 17 s on 16 vCPUs (AMD EPYC).", "r²SCAN+SOC single point with density of states (12 atoms, 108 k-points, 864-point k-mesh for the density of states): 58 s on 16 vCPUs (AMD EPYC).", "Together these used 4.2 vCPU-hours."]}}